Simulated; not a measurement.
{"formula": "Ba3RuO7", "space_group": "P4/mbm", "property": "magnetic ground state among collinear orders", "method": {"name": "r²SCAN", "program": "dft", "known_error": "On oxides and halides that come out as metals without a U in our tests, it told rightly whether a magnet has a net moment or is an antiferromagnet in 25 of 44, and gave moments to 32 of 38 that have no magnetic order."}, "caution": "Some of these results are doubtful; see the notes after them.", "values": {"magnetic_order": "none", "kind_of_order_is_decided_in_this_method": true, "net_moment_μB_per_formula_unit": 0.0}, "structure": {"cell": {"a": 7.776, "c": 5.684}, "sites": [["Ba", "2a", 0, 0, 0], ["Ba", "4h", 0.1817, 0.6817, 0.5], ["Ru", "2d", 0, 0.5, 0], ["O", "2b", 0, 0, 0.5], ["O", "4g", 0.1685, 0.6685, 0], ["O", "8k", 0.3821, 0.8821, 0.233]], "relaxed_in": "r²SCAN", "starting_structure": "a calculated one from the Alexandria database"}, "ground_state": {"method": "r²SCAN", "program": "dft", "energy_above_hull_meV_per_atom": 135}, "notes_on_the_results": {"notes": ["No lower state came from starting with parallel or opposed spins.", "The ground state's bands, in r²SCAN, touch or overlap only slightly, and that functional can close a real gap."]}}